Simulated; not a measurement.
{"formula": "HfAl3", "space_group": "I4/mmm", "property": "electron–phonon coupling and superconductivity", "method": {"name": "Harmonic phonons and their coupling to the electrons by linear response in r²SCAN, without spin–orbit coupling, and then the isotropic Eliashberg equations, with an assumed μ* of 0.13, the conventional value (arXiv:cond-mat/9604124), which we take at the phonons' root mean square energy", "program": "our DFT code", "known_error": "In our tests on 39 superconductors it gave 0.3 to 5.5 times the measured transition temperature, and typically 1.3 times, on 20 its λ was typically 1.5 times the value inferred from experiment, and a few metals that hardly superconduct, or don't, got transitions of up to 12 K."}, "notes": ["The mesh of phonons stands for a supercell 12 Å wide. The electrons' smearing of 0.4 eV, with which the phonons were calculated, can hide a weak charge-density wave. For the sums over the Fermi surface, the phonons and their coupling were interpolated onto a much denser mesh.", "A transition temperature of zero means that none was found down to 0.1 K."], "caution": "Some of these results are doubtful; see the notes after them.", "structure": {"cell": {"a": 3.974, "c": 17.07}, "sites": [["Hf", "4e", 0, 0, 0.1194], ["Al", "4c", 0, 0.5, 0], ["Al", "4d", 0, 0.5, 0.25], ["Al", "4e", 0, 0, 0.3749]], "relaxed_in": "r²SCAN", "starting_structure": "a calculated one from the Materials Project"}, "values": {"electron_phonon_coupling_lambda": 0.23, "lambda_by_the_element_that_moves": {"Hf": 0.08, "Al": 0.15}, "three_lowest_branches_share_of_lambda_percent": 21, "most_strongly_coupled_share_of_the_zone_that_gives_half_of_lambda_percent": 39, "superconducting_temperature_K": 0.0, "superconducting_temperature_at_other_mu_star_K": {"0.10": 0, "0.16": 0}, "superconducting_temperature_anisotropic_K": 0.0, "sommerfeld_coefficient_with_phonon_enhancement_mJ_per_K2_per_mol_of_formula_units": 3.0, "states_of_both_spins_at_fermi_level_per_eV_per_atom": 0.26, "plasma_energy_eV": 4.7, "root_mean_square_fermi_speed_1e6_m_per_s": 0.73, "coupling_weighted_logarithmic_mean_phonon_energy_meV": 23, "coupling_weighted_root_mean_square_phonon_energy_meV": 28, "lambda_times_mean_square_phonon_energy_meV2": 180, "phonon_energy_below_which_half_of_lambda_lies_meV": 26, "highest_phonon_energy_meV": 46}, "ground_state": {"method": "r²SCAN", "program": "our DFT code", "energy_above_hull_meV_per_atom": 0, "magnetic_order": "none"}, "notes_on_the_results": {"notes": ["With an eighth of the points on the mesh for the Fermi surface, λ comes out 4% lower. The density of states on the mesh for the Fermi surface is 3% above the converged one, so λ is probably about as much too high. The figure that is given for the states at the Fermi level is the converged one, and not the mesh's. The phonons' own mesh wasn't refined. The phonons were calculated directly at none of the wavevectors that would double the primitive cell, so an instability there could be missed.", "The remaining notes are on the crystal's structure and ground state.", "Only estimates put some other structures of this formula higher, so one may still be lower. They rest partly on a stored DFT result in ABINIT's r²SCAN, shifted by a fit to the scale of our DFT code's r²SCAN, and partly on a structure that a learned potential relaxed, and DFT didn't."]}, "run_times": {"this_property": ["Our DFT code, r²SCAN single point, 2 runs (8 atoms): 5 s (64 k-points) and 8 s (675 k-points) on 4 vCPUs (AMD EPYC).", "Our DFT code, r²SCAN relaxation (8 atoms, 400 k-points, 4 steps): 10 s on 16 vCPUs (AMD EPYC).", "Our DFT code, r²SCAN DFPT electron–phonon coupling with its ground state, Boltzmann resistivity and Eliashberg equations (8 atoms, 243 k-points, 9-point q-mesh, 4,608-point fine k- and q-mesh): 45 min on 16 vCPUs (AMD EPYC).", "Together these used 12 vCPU-hours."]}}